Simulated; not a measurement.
{"conductor": "MoSi2 (C11b)", "boundary": "(112)[1-10] symmetric tilt boundary", "disorientation_deg": 60, "guest": "Al in place of Mo", "series": ["The resistance that guests add to the (112)[1-10] symmetric tilt boundary of MoSi2 (C11b)", "The resistance that Al adds to conductors' grain boundaries"], "method": "Landauer transmission at zero bias between two semi-infinite perfect crystals, from plane-wave PAW DFT in our DFT code, in r²SCAN, PBEsol and LAK (the meta-GGA of Lebeda, Aschebrock and Kümmel), all on one structure. The junction's potential comes from a slab of 107 atoms, with about 25 Å or more of each crystal, k-points that span 38 Å or more, a Gaussian smearing of 0.1 eV and no search for lower electronic states. The program then solved that slab again with Fermi–Dirac occupations at 300 K, on k-points that it chose for an error of 1% in the resistance (324 inequivalent ones in r²SCAN, where the table of runs counts the first run's). Each crystal's potential comes from a bulk run of its own. The plane waves fade out smoothly around 450 eV in r²SCAN, 300 eV in PBEsol and 570 eV in LAK. The conductance per area, G, is averaged over the electrons' energies at 300 K, with the atoms at rest, and is summed over 1,868 inequivalent k-points in r²SCAN, which the program refined. With G₁ and G₂ the perfect crystals' ballistic conductances, the specific resistance is 1/G − (1/G₁ + 1/G₂)/2, a formula that takes the arriving electrons' directions to be randomised. 1 fΩ m² is 10⁻¹⁵ Ω m². Those sizes and methods are of the cell with 4.89 guests per nm². The clean boundary has the same cutoffs, in its own repeat.", "structure_found_by": "The clean boundary is flat, ordered and at 0 K. 1,605 trials on interatomic potentials, ranked by the learned potential PET-MAD, proposed its forms, at the crystal's own composition. r²SCAN relaxed the best in a periodic bicrystal, whose boundaries are about 14 Å apart, and this is the lowest that ended soundly, or the simplest that ties with it. It was then set between two perfect crystals at r²SCAN's lattice, which were held at the offset of that bicrystal's grains, and r²SCAN relaxed the 21 Å between them again, in a slab with about 7 Å or more of each. At 1.22 guests per nm², a learned potential proposed the guest's sites, r²SCAN relaxed 2 of them, and the lowest sound one was taken. Each denser cell starts from that site in a smaller repeat, with no new search, so it needn't be the lowest form at its coverage, and whether it would form wasn't calculated. Every cell was relaxed as a bicrystal with guests at one of its two boundaries, whose grains could part and slide, and then between perfect crystals as the clean one was. The guests are an ordered array, and not a random one. The dilute guest had no moment over 0.1 μB, so no cell has spin.", "tests": "On 15 ordered grain boundaries in 11 conductors, 25 Å of each crystal in the slab changed the resistance by at most 0.5%. Relaxing a region about 10 Å thicker around each of those boundaries changed its resistance by at most 2%. As a second code, SIESTA with TBtrans repeated 200 of our smaller ordered boundaries in PBEsol, on the same structures and by the same formula. Of those, 95 had a guest, and 183 were drawn at random. It gave no result on 2 more. Our DFT code's whole resistance differed from SIESTA's by a median 1.3%, and by at most 20%. In seven null tests, in which the guest was the host's own atom in a shaken supercell, the resistance came within 1.5% of the clean boundary's, and our margin for a real change is twice that. Without the refined run, what the guests add in the main method moved by a median 0.2% of the clean boundary's resistance, and by at most 3%, in 51 cells of 19 cases. A null test at copper's coherent twin was then 3.6% off, so without that run the margin is 7% at a boundary that reflects under a tenth. None of those 51 cells was of this crystal.", "lab_check": "We found no usable measurement of what a known amount of an impurity adds to a boundary's resistance. On elemental metals' clean boundaries this method missed its lab check, as in earlier studies, since real polycrystals resisted up to several times as much.", "the_dilute_site": {"about": "In r²SCAN, PBEsol and RPBE, on r²SCAN's structures, scaled to each method's lattice, at a fixed length and at 0 K. A negative energy favours the boundary over the guest's lowest such site in the bulk. That form was also relaxed in a larger cell, of 432 sites, and these energies count from there. In 20 tests, twice the area moved such an energy by about 0.04 eV on average (3 to 6% of the mean size), and by 0.2 eV at most. The lab check above isn't of these energies.", "sort": "in place of Mo", "distance_from_the_boundary's_plane_A": 0.0, "segregation_energy_eV": {"r²SCAN": -1.16, "PBEsol": -1.16, "RPBE": -1.13}}, "by_coverage": [{"guests_per_nm2": 1.22, "guests'_spacing_along_their_rows_and_between_those_A": [9.1, 9.1], "doubts": ["Some of these results are doubtful; see the notes after them."], "results": {"r²SCAN": {"specific_resistance_fOhm_m2": 9.38, "conductance_per_fOhm_m2": 0.05853, "perfect_crystal's_ballistic_conductance_per_fOhm_m2": 0.13, "percent_of_channels_reflected": 54.9, "program's_estimate_of_the_k_sum's_error_in_the_conductance_percent": 1.0}, "PBEsol": {"specific_resistance_fOhm_m2": 8.96, "conductance_per_fOhm_m2": 0.06293, "perfect_crystal's_ballistic_conductance_per_fOhm_m2": 0.144, "percent_of_channels_reflected": 56.4, "program's_estimate_of_the_k_sum's_error_in_the_conductance_percent": 1.0}, "LAK": {"specific_resistance_fOhm_m2": 10.6, "conductance_per_fOhm_m2": 0.05217, "perfect_crystal's_ballistic_conductance_per_fOhm_m2": 0.116, "percent_of_channels_reflected": 55.2, "program's_estimate_of_the_k_sum's_error_in_the_conductance_percent": 0.9}}, "clean_boundary's_specific_resistance_fOhm_m2": {"r²SCAN": 14.8, "PBEsol": 13.7, "LAK": 16.4}, "added_resistance_fOhm_m2": {"r²SCAN": -5.5, "PBEsol": -4.7, "LAK": -5.8}, "added_as_percent_of_the_clean": {"r²SCAN": -37, "PBEsol": -35, "LAK": -35}, "agreement": "All 3 methods with a value have it lower the resistance, by 35% to 37%.", "in_r²SCAN": {"guest's_neighbours_within_1.25_times_its_shortest_bonds_A": {"Si": [2.61, 2.61, 2.72, 2.72, 2.76, 2.76, 2.76, 2.76, 2.83, 2.83]}, "widening_over_the_clean_boundary_A": 0.06, "grains'_slide_from_the_start_A": 0.0, "largest_change_in_a_distance_under_3.5_A_from_the_start_A": 0.02, "guest's_Bader_charge_e": "left out, as the program doubted its basins"}, "notes_on_the_results": {"doubts": ["In r²SCAN and PBEsol and LAK this cell or the clean one lacks the second, refined self-consistent run, so their difference is less sure.", "That matters more in this crystal. ", "In the transmission's longer slab r²SCAN leaves a force of 0.11 eV/Å on a relaxed atom.", "In r²SCAN, PBEsol and LAK: a crystal has few channels. "]}}, {"guests_per_nm2": 2.44, "guests'_spacing_along_their_rows_and_between_those_A": [6.4, 6.4], "doubts": ["Some of these results are doubtful; see the notes after them."], "results": {"r²SCAN": {"specific_resistance_fOhm_m2": 18.2, "conductance_per_fOhm_m2": 0.03865, "perfect_crystal's_ballistic_conductance_per_fOhm_m2": 0.13, "percent_of_channels_reflected": 70.2, "program's_estimate_of_the_k_sum's_error_in_the_conductance_percent": 1.0}, "PBEsol": {"specific_resistance_fOhm_m2": 16.3, "conductance_per_fOhm_m2": 0.04305, "perfect_crystal's_ballistic_conductance_per_fOhm_m2": 0.144, "percent_of_channels_reflected": 70.2, "program's_estimate_of_the_k_sum's_error_in_the_conductance_percent": 1.0}, "LAK": {"specific_resistance_fOhm_m2": 21.2, "conductance_per_fOhm_m2": 0.03361, "perfect_crystal's_ballistic_conductance_per_fOhm_m2": 0.116, "percent_of_channels_reflected": 71.1, "program's_estimate_of_the_k_sum's_error_in_the_conductance_percent": 0.9}}, "clean_boundary's_specific_resistance_fOhm_m2": {"r²SCAN": 14.8, "PBEsol": 13.7, "LAK": 16.4}, "added_resistance_fOhm_m2": {"r²SCAN": 3.3, "PBEsol": 2.6, "LAK": 4.8}, "added_as_percent_of_the_clean": {"r²SCAN": 22, "PBEsol": 19, "LAK": 29}, "agreement": "All 3 methods with a value have it raise the resistance, by 19% to 29%.", "in_r²SCAN": {"guest's_neighbours_within_1.25_times_its_shortest_bonds_A": {"Si": [2.65, 2.65, 2.74, 2.74, 2.78, 2.78, 2.78, 2.78, 2.87, 2.87]}, "widening_over_the_clean_boundary_A": 0.13, "grains'_slide_from_the_start_A": 0.0, "largest_change_in_a_distance_under_3.5_A_from_the_start_A": 0.12, "guest's_Bader_charge_e": "left out, as the program doubted its basins"}, "notes_on_the_results": {"doubts": ["In r²SCAN and PBEsol and LAK this cell or the clean one lacks the second, refined self-consistent run, so their difference is less sure.", "That matters more in this crystal. ", "In the transmission's longer slab r²SCAN leaves a force of 0.11 eV/Å on a relaxed atom.", "In r²SCAN, PBEsol and LAK: a crystal has few channels. "]}}, {"guests_per_nm2": 4.89, "guests'_spacing_along_their_rows_and_between_those_A": [4.5, 4.5], "doubts": ["Some of these results are doubtful; see the notes after them."], "results": {"r²SCAN": {"specific_resistance_fOhm_m2": 11.4, "conductance_per_fOhm_m2": 0.05232, "perfect_crystal's_ballistic_conductance_per_fOhm_m2": 0.13, "percent_of_channels_reflected": 59.8, "program's_estimate_of_the_k_sum's_error_in_the_conductance_percent": 0.6}, "PBEsol": {"specific_resistance_fOhm_m2": 11.5, "conductance_per_fOhm_m2": 0.05427, "perfect_crystal's_ballistic_conductance_per_fOhm_m2": 0.144, "percent_of_channels_reflected": 62.4, "program's_estimate_of_the_k_sum's_error_in_the_conductance_percent": 0.7}, "LAK": {"specific_resistance_fOhm_m2": 12.2, "conductance_per_fOhm_m2": 0.04807, "perfect_crystal's_ballistic_conductance_per_fOhm_m2": 0.116, "percent_of_channels_reflected": 58.7, "program's_estimate_of_the_k_sum's_error_in_the_conductance_percent": 0.6}}, "clean_boundary's_specific_resistance_fOhm_m2": {"r²SCAN": 14.8, "PBEsol": 13.6, "LAK": 16.3}, "added_resistance_fOhm_m2": {"r²SCAN": -3.3, "PBEsol": -2.1, "LAK": -4.1}, "added_as_percent_of_the_clean": {"r²SCAN": -23, "PBEsol": -15, "LAK": -25}, "agreement": "All 3 methods with a value have it lower the resistance, by 15% to 25%.", "in_r²SCAN": {"guest's_neighbours_within_1.25_times_its_shortest_bonds_A": {"Si": [2.67, 2.68, 2.79, 2.79, 2.8, 2.8, 2.89, 2.89, 2.97, 2.97]}, "widening_over_the_clean_boundary_A": 0.39, "grains'_slide_from_the_start_A": 0.01, "largest_change_in_a_distance_under_3.5_A_from_the_start_A": 0.33, "guest's_Bader_charge_e": 1.55}, "notes_on_the_results": {"doubts": ["In the transmission's longer slab r²SCAN leaves a force of 0.11 eV/Å on a relaxed atom.", "In r²SCAN: the program didn't reach its target for the k-points.", "In r²SCAN, PBEsol and LAK: a crystal has few channels. "]}}], "the_boundary": {"about": "In r²SCAN, for the clean boundary in the periodic bicrystal. A bond joins unlike atoms within 3.28 Å. An atom is disturbed if its neighbours lie, as a root mean square, over a tenth of the shortest bond from their places in either grain.", "lattice_constants_A": [3.202, 3.202, 7.818], "energy_J_m2": 1.623, "excess_volume_A3_per_A2": 0.39, "repeat's_area_A2": 20.5, "the_boundary's_plane_is": "a mirror", "disturbed_atoms_per_nm2": 34.2, "net_bonds_missing_per_nm2": 9.8, "shortest_distances_A": {"bicrystal": {"Mo–Mo": 3.16, "Mo–Si": 2.44, "Si–Si": 2.26}, "bulk": {"Mo–Mo": 3.2, "Mo–Si": 2.6, "Si–Si": 2.58}}}, "structure_at_4.89_guests_per_nm2": {"guest's_place_among_the_atoms_between_counted_from_0": 15, "repeat_in_the_plane_A": [[4.528, 0.0, 0.0], [0.0, 4.5174, 0.0]], "lower_crystal": {"fills_the_heights_below_A": 3.787, "vectors_A": [[0.0, 4.5174, 0.0], [-4.528, 0.0, 0.0], [2.264, 1.1347, 1.9591]], "atoms_A": [["Mo", 3.391, 3.952, 6.069], ["Si", 3.391, 1.684, 7.383], ["Si", 3.391, -0.545, 8.674]]}, "atoms_between_A": [["Mo", 1.128, 2.815, 4.11], ["Si", 3.392, 1.698, 4.751], ["Si", 1.128, 0.545, 5.422], ["Mo", 3.392, 3.948, 6.072], ["Si", 1.128, 2.831, 6.715], ["Si", 3.393, 1.677, 7.386], ["Mo", 1.129, 0.561, 8.014], ["Si", 3.393, 3.963, 8.684], ["Si", 1.129, 2.812, 9.358], ["Mo", 3.393, 1.685, 10.004], ["Si", 1.129, 0.548, 10.593], ["Si", 3.394, 3.949, 11.327], ["Mo", 1.13, 2.815, 11.881], ["Si", 3.396, 1.767, 12.672], ["Si", 1.138, 0.527, 13.129], ["Al", 3.407, 3.893, 14.297], ["Si", 1.141, 0.528, 15.465], ["Si", 3.403, 1.769, 15.922], ["Mo", 1.139, 2.817, 16.712], ["Si", 3.403, 3.952, 17.266], ["Si", 1.139, 0.55, 18.001], ["Mo", 3.403, 1.688, 18.59], ["Si", 1.139, 2.814, 19.236], ["Si", 3.403, 3.965, 19.909], ["Mo", 1.14, 0.563, 20.58], ["Si", 3.404, 1.68, 21.207], ["Si", 1.14, 2.833, 21.879], ["Mo", 3.404, 3.95, 22.521], ["Si", 1.14, 0.547, 23.171], ["Si", 3.404, 1.7, 23.843], ["Mo", 1.14, 2.817, 24.483]], "upper_crystal": {"fills_the_heights_above_A": 24.806, "vectors_A": [[0.0, -4.5174, 0.0], [4.528, 0.0, 0.0], [-2.264, -1.1347, 1.9591]], "atoms_A": [["Mo", 3.405, -2.811, 18.606], ["Si", 3.405, -0.543, 19.92], ["Si", 3.405, 1.686, 21.211]]}}, "run_times": ["r²SCAN relaxation between two leads, in our DFT code (53 atoms): 12 s on one H200.", "r²SCAN relaxation of a bicrystal and its third vector, in our DFT code, 2 runs (84 to 168 atoms): 41 to 94 s each on 32 vCPUs (AMD EPYC).", "r²SCAN relaxation of a bicrystal and its third vector, in our DFT code, 2 runs (84 to 168 atoms): 9 to 12 s each on one H200.", "r²SCAN relaxation between two leads, in our DFT code, 3 runs (53 to 212 atoms): 79 to 338 s each on 32 vCPUs (AMD EPYC, Intel Xeon).", "r²SCAN transmission in our DFT code, 2 runs (107 to 428 atoms): 282 to 1,029 s each on one H100.", "PBEsol transmission in our DFT code, 3 runs (107 to 428 atoms): 87 to 696 s each on one H100.", "LAK transmission in our DFT code, 2 runs (107 to 428 atoms): 1,632 to 2,828 s each on one H100.", "r²SCAN transmission in our DFT code, 2 runs (107 to 214 atoms): 742 to 2,535 s each on 32 vCPUs (AMD EPYC, Intel Xeon).", "PBEsol transmission in our DFT code, 2 runs (107 to 214 atoms): 229 to 5,236 s each on 32 vCPUs (AMD EPYC, Intel Xeon).", "LAK transmission in our DFT code, 2 runs (107 to 214 atoms): 1,507 to 8,705 s each on 32 vCPUs (AMD EPYC 9755, Intel Xeon).", "r²SCAN relaxation of a bicrystal and its third vector, in our DFT code, 2 runs (42 atoms): 14 to 34 s each on 16 vCPUs (AMD EPYC).", "r²SCAN transmission in our DFT code (107 atoms): 157 s on one H200.", "LAK transmission in our DFT code (107 atoms): 167 s on one H200."]}